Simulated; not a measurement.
{"formula": "TaRu7", "space_group": "P-6m2", "property": "vacancy", "of": {"defect": "Ta vacancy", "charge": 0}, "method": {"name": "r²SCAN supercell, relaxed in a fixed cell", "program": "dft", "known_error": "In 25 pure metals the vacancy's energy was 0.3 eV from the measured one on average and up to 1.1 eV off; no alloy or metallic compound was checked, and of magnetic compounds only two oxides, whose O vacancies were 0.3 and 0.9 eV too high."}, "notes": ["It is in a supercell of 48 atoms that repeats every 9.5 Å.", "In the compound the chemical potential of Ta is at most its element's, and wherever it is lower, the vacancy costs less by as much.", "The values leave out spin–orbit coupling."], "structure": {"cell": {"a": 5.467, "c": 4.331}, "sites": [["Ta", "1a", 0, 0, 0], ["Ru", "1d", "1/3", "2/3", 0.5], ["Ru", "3j", 0.4965, 0.5035, 0], ["Ru", "3k", 0.8284, 0.1716, 0.5]], "relaxed_in": "r²SCAN", "starting_structure": "an ordered model of a disordered alloy, made by putting other elements into a structure from the Materials Project or the Crystallography Open Database and relaxing it with the learned potential PET-OMat"}, "values": {"formation_energy_with_its_atom_put_in_its_element_eV": 4.01, "the_same_with_no_atom_moved_eV": 4.52, "element_as": "bcc Ta (space group Im-3m)", "change_of_net_moment_muB": 0.0}, "ground_state": {"method": "r²SCAN", "program": "dft", "energy_above_hull_meV_per_atom": 39, "magnetic_order": "none"}, "notes_on_the_results": {"notes": ["Relaxing moves the nearest atoms: 12 Ru by 0.08 Å inwards on average.", "A learned potential (PET-OMat) gave DFT its first guess, and found no other low minimum by pushing the atoms around this vacancy."]}, "run_times": {"this_property": ["The learned potential PET-OMat, relaxations of a supercell with a vacancy (47 atoms, 1 defect position): 33 s on 16 vCPUs (AMD EPYC).", "r²SCAN relaxation in a fixed cell, 2 runs (3×3×3 k-mesh): 36 s (48 atoms, 5 steps) and 42 s (47 atoms, 6 steps) on 16 vCPUs (AMD EPYC).", "r²SCAN single point, 3 runs (47 atoms): from 42 s (3×3×3 k-mesh, spin-polarised) to 94 s (6×6×6 k-mesh) on 16 vCPUs (AMD EPYC), summing to 3.2 min.", "r²SCAN single point, 3 runs: from 9 s (8 atoms, 162 k-points) to 69 s (47 atoms, 3×3×3 k-mesh) on 4 vCPUs, summing to 2.4 min.", "Together these used 90 vCPU-minutes.", "Its runs, timed or not, include those on the perfect crystal, but not any shared ones behind its element's energy."]}}